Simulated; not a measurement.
{"formula": "Ca3Rh2Ga4", "space_group": "C2/m", "property": "relaxed structure and formation energy", "method": {"name": "r²SCAN", "program": "dft", "known_error": "On alloys and other crystals with few anions or none in our tests, it missed measured formation enthalpies by 0.05 eV per atom and volumes by 1.5% on average. Its competing phases and elements may have used any of our builds. Put on one zero, their energies agreed within 0.13 meV per atom in nine of ten, but about one magnetic run in fifty ended in another state."}, "notes": ["A learned potential took the relaxation's first steps, and DFT finished it. No distortion of lower symmetry was looked for, except any that an order of spins or orbitals brings, so the crystal may be unstable against one.", "The hull is built from a list of measured and predicted phases of these elements, in the same method. Most of those were relaxed by a learned potential and then loosely by DFT, which in a few left the potential's cell as it was.", "In our tests the cohesive energies of 22 transition metals missed by 0.4 eV per atom on average, and a compound carries its elements' errors in proportion.", "The states at the Fermi level are averaged over about 0.1 eV.", "A label such as Ca1 counts that element's sites, in the structure's order.", "The formation energy is relative to fcc Ca, fcc Rh and α-Ga.", "Our list of phases has no other structure of this formula, so none was compared."], "structure": {"cell": {"a": 10.679, "b": 4.315, "c": 8.544, "beta": 106.55}, "sites": [["Ca", "2a", 0, 0, 0], ["Ca", "4i", 0.3844, 0, 0.6223], ["Rh", "4i", 0.3051, 0, 0.2289], ["Ga", "4i", 0.0994, 0, 0.642], ["Ga", "4i", 0.283, 0, 0.9291]], "relaxed_in": "r²SCAN", "before_relaxation": {"source": "a calculated one from the Alexandria database", "space_group": "C2/m", "cell": {"a": 10.712, "b": 4.366, "c": 8.586, "beta": 107.08}, "sites": [["Ca", "2a", 0, 0, 0], ["Ca", "4i", 0.3872, 0, 0.625], ["Rh", "4i", 0.2986, 0, 0.2319], ["Ga", "4i", 0.1015, 0, 0.6404], ["Ga", "4i", 0.2884, 0, 0.9331]]}}, "values": {"formation_energy_eV_per_atom": -0.648, "energy_above_hull_meV_per_atom": 61, "cohesive_energy_eV_per_atom": 3.81, "band_gap_eV": 0.0, "states_at_fermi_level_per_eV_per_atom": 0.39, "unenhanced_sommerfeld_coefficient_mJ_per_K2_per_mol_of_atoms": 0.92, "density_g_per_cm3": 5.32, "volume_Å3_per_atom": 20.97, "magnetic_order": "none", "dimensions_of_bonding": 3, "is_polar": false, "nearest_neighbours_Å": {"Rh–Ga": 2.5, "Ca–Ga": 3.1}, "neighbours": {"Ca1": "8 Ga (4 at 3.10, 2 at 3.25 and 2 at 3.51 Å), 2 Rh at 3.29 Å and 4 Ca at 3.78 Å", "Ca2": "6 Ga at 3.10 to 3.16 Å, 4 Rh (1 at 3.19, 1 at 3.22 and 2 at 3.44 Å) and 5 Ca (1 at 3.66, 2 at 3.72 and 2 at 3.78 Å)", "Rh": "5 Ga (3 at 2.50 and 2 at 2.58 Å) and 5 Ca at 3.19 to 3.44 Å", "Ga1": "2 Rh at 2.50 Å, 2 Ga at 2.67 and 2.73 Å and 6 Ca at 3.10 to 3.51 Å", "Ga2": "3 Rh (1 at 2.50 and 2 at 2.58 Å), 3 Ga at 2.67 Å and 4 Ca (2 at 3.10, 1 at 3.11 and 1 at 3.25 Å)"}, "lowest_mixture_of_other_formulas": [{"formula": "Ca2RhGa3", "space_group": "P6_3/mmc", "share_of_atoms": 0.667, "formation_energy_eV_per_atom": -0.681, "structure_is_from": "Alexandria"}, {"formula": "CaRhGa", "space_group": "P4/nmm", "share_of_atoms": 0.333, "formation_energy_eV_per_atom": -0.764, "structure_is_from": "Alexandria"}], "energy_above_that_mixture_meV_per_atom": 61}, "notes_on_the_results": {"notes": ["No lower state came from starting with parallel or opposed spins."]}, "run_times": {"relaxation_and_ground_state": ["The learned potential PET-MAD, first guess at the structure, which DFT may not use (9 atoms): 15 s on 4 vCPUs (Intel Xeon).", "r²SCAN single point, 3 runs (9 atoms): from 14 s to 28 s (both of those: 192 k-points, light settings) on 4 vCPUs (Intel Xeon), summing to 70 s.", "r²SCAN single point, 8 runs: from 6 s (9 atoms, 480 k-points) to 27 s (18 atoms, 96 k-points, spin-polarised, light settings) on 16 vCPUs, summing to 2.3 min.", "r²SCAN relaxation (9 atoms, 240 k-points, 6 steps): 8 s on 16 vCPUs (AMD EPYC).", "r²SCAN single point with band energies (9 atoms, 240 k-points, bands at 353 k-points): 16 s on 16 vCPUs (AMD EPYC).", "Together these used 49 vCPU-minutes."]}}